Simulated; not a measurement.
{"formula": "Ag2Sc2ZrS6", "space_group": "P-31m", "property": "elastic stiffness", "method": {"name": "r²SCAN, from the stresses under strains of about 1% with the atoms relaxed, at 0 K", "program": "dft", "known_error": "In our tests of r²SCAN on semiconductors and insulators without moments, the bulk modulus was typically 6% from the measured one (167 crystals), and the shear modulus 4%, mostly too high (57)."}, "notes": ["The constants are the independent ones, in Voigt's notation, with x along a and y in the plane of a and b.", "The first three moduli are a polycrystal's, as Hill's means of Reuss's and Voigt's bounds, and they give the sound speeds and the Debye temperature. The hydrostatic bulk modulus is a single crystal's, in the limit of zero pressure. The minimum conductivity is Cahill's estimate of what vibrations alone would carry in the same solid fully disordered, at high temperature, and isn't the crystal's.", "An elastically stable crystal can still have unstable vibrations.", "The remaining notes are on the crystal's structure and ground state.", "r²SCAN puts Cu's and Ag's filled d levels too high, so such a compound's gap is typically 0.6 to 1.1 eV too narrow, and can close."], "caution": "Some of these results are doubtful; see the notes after them.", "values": {"bulk_modulus_GPa": 65.7, "shear_modulus_GPa": 20.8, "young_modulus_GPa": 56.4, "poisson_ratio": 0.36, "elastically_stable": true, "elastic_constants_GPa": {"C11": 134, "C12": 45.8, "C13": 36.1, "C33": 97.0, "C44": 7.1, "C15": -4.1}, "density_g_per_cm3": 4.31, "hydrostatic_bulk_modulus_GPa": 64.7, "bulk_modulus_bounds_GPa": [64.7, 66.8], "shear_modulus_bounds_GPa": [13.4, 28.1], "universal_anisotropy_index": 5.5, "bulk_over_shear_modulus": 3.16, "young_moduli_along_x_y_z_GPa": [108, 108, 82.5], "linear_compressibilities_along_x_y_z_per_TPa": [4.11, 4.11, 7.25], "longitudinal_sound_speed_km_per_s": 4.66, "transverse_sound_speed_km_per_s": 2.2, "mean_sound_speed_km_per_s": 2.47, "debye_temperature_K": 268, "minimum_lattice_thermal_conductivity_W_per_m_K": 0.67}, "structure": {"cell": {"a": 6.403, "c": 6.392}, "sites": [["Ag", "2c", "1/3", "2/3", 0], ["Sc", "2d", "1/3", "2/3", 0.5], ["Zr", "1b", 0, 0, 0.5], ["S", "6k", 0.3311, 0, 0.2726]], "relaxed_in": "r²SCAN", "starting_structure": "a calculated one from the Alexandria database"}, "ground_state": {"method": "r²SCAN", "program": "dft", "energy_above_hull_meV_per_atom": 19, "magnetic_order": "none"}, "notes_on_the_results": {"notes": ["The crystal is so anisotropic that its polycrystal's shear modulus, and what follows from that, is only a rough guide."]}, "run_times": {"this_property": ["r²SCAN relaxation in a fixed cell for the elastic constants, 4 runs (11 atoms, 96 k-points): from 11 s (4 steps) to 16 s (5 steps) on 16 vCPUs (AMD EPYC), summing to 54 s.", "r²SCAN relaxation in a fixed cell for the elastic constants (11 atoms, 96 k-points, 2 steps): 14 s on 4 vCPUs (AMD EPYC).", "Together these used 15 vCPU-minutes."]}}